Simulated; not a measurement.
{"formula": "Cr2Zn9Ga3", "space_group": "P-3m1", "property": "Bader charges", "method": {"name": "r²SCAN, with Bader's analysis of the density", "program": "our DFT code", "known_error": "In our tests on over 100 crystals, our DFT code's and VASP's mean charges of an element differed by 0.01 e in the median, and by about 0.3 e at most, in perchlorates, where our DFT code's match a calculation with all the electrons."}, "notes": ["Sites are numbered by element in the order of the structure's list, and are given only where an element's atoms differ by 0.05 e or more.", "A Bader charge is not an oxidation state: in a salt it's usually smaller, and in an alloy it also counts how the atoms share the space.", "Our own script averages the atoms' charges, and gives any maximum of the density on a bond between two like atoms of a non-metal or metalloid to those atoms.", "Electrons between the atoms, as in an electride, count as an atom's unless the density has a maximum there.", "The remaining notes are on the crystal's structure and ground state.", "r²SCAN puts the magnetic metals Cr, Fe and Co too low in energy beside many of their compounds, so one that has been made can seem unstable, most of all where that element is among its competing phases.", "r²SCAN can give a metal moments that are too large, or that the real one lacks, and can choose the wrong order."], "values": {"mean_charges_e": {"Cr": 0.5, "Zn": -0.05, "Ga": -0.18}, "charges_of_unlike_sites_e": {"Zn1": -0.09, "Zn2": -0.03}, "mean_basin_volumes_Å3": {"Cr": 12.2, "Zn": 15.5, "Ga": 17.0}}, "structure": {"cell": {"a": 5.389, "c": 8.556}, "sites": [["Cr", "2d", "1/3", "2/3", 0.2602], ["Zn", "3e", 0.5, 0, 0], ["Zn", "6i", 0.1597, 0.8403, 0.7565], ["Ga", "3f", 0.5, 0, 0.5]], "relaxed_in": "r²SCAN", "starting_structure": "a guess, made by putting other elements into another crystal's structure, and relaxing or resizing it with learned potentials"}, "ground_state": {"method": "r²SCAN", "program": "our DFT code", "energy_above_hull_meV_per_atom": 54, "magnetic_order": "antiferromagnetic"}, "run_times": {"this_property": ["Our DFT code, r²SCAN single point with Bader charges (14 atoms, 450 k-points, spin-polarised): 79 s on 16 vCPUs (AMD EPYC)."]}}